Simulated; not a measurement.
{"formula": "Ba2Ag6ZnGa", "space_group": "R-3m", "property": "relaxed structure and formation energy", "method": {"name": "r²SCAN", "program": "dft", "known_error": "On alloys and other crystals with few anions or none in our tests, it missed measured formation enthalpies by 0.05 eV per atom and volumes by 1.5% on average. Its competing phases and elements may have used any of our builds. Put on one zero, their energies agreed within 0.13 meV per atom in nine of ten, but about one magnetic run in fifty ended in another state."}, "notes": ["A learned potential took the relaxation's first steps, and DFT finished it. No distortion of lower symmetry was looked for, except any that an order of spins or orbitals brings, so the crystal may be unstable against one.", "The hull is built from a list of measured and predicted phases of these elements, in the same method. Most of those were relaxed by a learned potential and then loosely by DFT, which in a few left the potential's cell as it was.", "In our tests the cohesive energies of 22 transition metals missed by 0.4 eV per atom on average, and a compound carries its elements' errors in proportion.", "The states at the Fermi level are averaged over about 0.1 eV.", "The formation energy is relative to bcc Ba, fcc Ag, hcp Zn and α-Ga.", "Our list of phases has no other structure of this formula, so none was compared."], "values": {"formation_energy_eV_per_atom": -0.189, "energy_above_hull_meV_per_atom": 62, "cohesive_energy_eV_per_atom": 2.75, "band_gap_eV": 0.0, "states_at_fermi_level_per_eV_per_atom": 0.48, "unenhanced_sommerfeld_coefficient_mJ_per_K2_per_mol_of_atoms": 1.14, "density_g_per_cm3": 7.06, "volume_Å3_per_atom": 24.85, "magnetic_order": "none", "dimensions_of_bonding": 3, "is_polar": false, "nearest_neighbours_Å": {"Ag–Ga": 2.55, "Ag–Zn": 2.62, "Ba–Ag": 3.49}, "neighbours": {"Ba": "12 Ag (3 at 3.49, 6 at 3.70 and 3 at 3.72 Å), 1 Ga at 3.79 Å, 3 Zn at 4.09 Å and 3 Ba at 4.33 Å", "Ag": "1 Ga at 2.55 Å, 1 Zn at 2.62 Å, 4 Ag (2 at 2.83 and 2 at 3.02 Å) and 4 Ba (1 at 3.49, 2 at 3.70 and 1 at 3.72 Å)", "Zn": "6 Ag at 2.62 Å", "Ga": "6 Ag at 2.55 Å and 2 Ba at 3.79 Å"}, "lowest_mixture_of_other_formulas": [{"formula": "BaAg5", "space_group": "P6/mmm", "share_of_atoms": 0.5, "formation_energy_eV_per_atom": -0.164, "structure_is_from": "the Materials Project"}, {"formula": "BaAg3Zn2", "space_group": "Cmcm", "share_of_atoms": 0.3, "formation_energy_eV_per_atom": -0.225, "structure_is_from": "OQMD"}, {"formula": "BaGa2", "space_group": "P6/mmm", "share_of_atoms": 0.15, "formation_energy_eV_per_atom": -0.577, "structure_is_from": "the Materials Project"}, {"formula": "BaAg2", "space_group": "P6/mmm", "share_of_atoms": 0.05, "formation_energy_eV_per_atom": -0.291, "structure_is_from": "the Materials Project"}], "energy_above_that_mixture_meV_per_atom": 62}, "structure": {"cell": {"a": 6.947, "c": 17.837}, "sites": [["Ba", "6c", 0, 0, 0.2875], ["Ag", "18h", 0.1357, 0.8643, 0.1146], ["Zn", "3a", 0, 0, 0], ["Ga", "3b", 0, 0, 0.5]], "relaxed_in": "r²SCAN", "before_relaxation": {"source": "a calculated one from the Alexandria database", "space_group": "R-3m", "cell": {"a": 7.021, "c": 18.048}, "sites": [["Ba", "6c", 0, 0, 0.2869], ["Ag", "18h", 0.1365, 0.8635, 0.1137], ["Zn", "3a", 0, 0, 0], ["Ga", "3b", 0, 0, 0.5]]}}, "notes_on_the_results": {"notes": ["The BaAg₂ in the mixture lies 7 meV per atom below a measured form, which is in space group Imma (COD 2009180).", "No lower state came from starting with parallel spins."]}, "run_times": {"relaxation_and_ground_state": ["The learned potential PET-MAD, first guess at the structure, which DFT may not use (10 atoms): 11 s on 4 vCPUs (AMD EPYC).", "r²SCAN single point, 5 runs (10 atoms): from 10 s (5×5×5 k-mesh, spin-polarised, light settings) to 30 s (7×7×7 k-mesh) on 4 vCPUs, summing to 92 s.", "r²SCAN relaxation (10 atoms, 196 k-points, 4 steps): 15 s on 16 vCPUs (Intel Xeon).", "r²SCAN single point with band energies (10 atoms, 6×6×6 k-mesh, bands at 111 k-points): 24 s on 16 vCPUs (Intel Xeon).", "Together these used 17 vCPU-minutes."]}}